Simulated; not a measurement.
{"formula": "Hf2Mn3Al", "space_group": "P6_3/mmc", "property": "Bader charges", "method": {"name": "r²SCAN, with Bader's analysis of the density", "program": "our DFT code", "known_error": "In our tests on over 100 crystals, our DFT code's and VASP's mean charges of an element differed by 0.01 e in the median, and by about 0.3 e at most, in perchlorates, where our DFT code's match a calculation with all the electrons."}, "notes": ["A Bader charge is not an oxidation state: in a salt it's usually smaller, and in an alloy it also counts how the atoms share the space.", "Our own script averages the atoms' charges, and gives any maximum of the density on a bond between two like atoms of a non-metal or metalloid to those atoms.", "Electrons between the atoms, as in an electride, count as an atom's unless the density has a maximum there.", "The values leave out spin–orbit coupling.", "The remaining notes are on the crystal's structure and ground state.", "r²SCAN can give a metal moments that are too large, or that the real one lacks, and can choose the wrong order.", "r²SCAN's large moments on Mn made several metals' volumes over 5% too large in our tests."], "caution": "The crystal's structure or ground state is in some doubt; see the notes after the results.", "values": {"mean_charges_e": {"Hf": 1.11, "Mn": -0.76, "Al": 0.05}, "mean_basin_volumes_Å3": {"Hf": 16.2, "Mn": 16.9, "Al": 14.3}}, "structure": {"cell": {"a": 5.18, "c": 8.391}, "sites": [["Hf", "4f", "1/3", "2/3", 0.067], ["Mn", "6h", 0.8281, 0.6562, 0.25], ["Al", "2a", 0, 0, 0]], "relaxed_in": "r²SCAN", "starting_structure": "a calculated one from the Open Quantum Materials Database"}, "ground_state": {"method": "r²SCAN", "program": "our DFT code", "energy_above_hull_meV_per_atom": 2, "magnetic_order": "antiferromagnetic"}, "notes_on_the_results": {"notes": ["The remaining notes are on the crystal's structure and ground state.", "A non-collinear magnetic order, of which none was calculated, is likely to be lower.", "In its magnetic order, a distortion strains the crystal by up to 1.9% and shifts atoms by up to 0.03 Å, which is averaged out in the structure that is given."]}, "run_times": {"this_property": ["Our DFT code, r²SCAN single point with Bader charges (12 atoms, 500 k-points, spin-polarised): 90 s on 16 vCPUs (AMD EPYC)."]}}